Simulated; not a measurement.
{"property": "capture of carriers at a defect's level", "host": "zinc-blende GaAs", "formula": "GaAs", "space_group": "F-43m", "defect": "As on a site of Ga next to B on a site of Ga", "symbol": "As_Ga–B_Ga", "level": "(+1/0)", "series": ["Capture at the levels of As_Ga–B_Ga in zinc-blende GaAs", "Capture at the (+1/0) level of As_Ga in zinc-blende GaAs, alone and with a neighbouring defect", "Capture at the (+1/0) level of B_Ga in zinc-blende GaAs, alone and with a neighbouring defect"], "method": "Every value is calculated by DFT, and not measured, in our plane-wave PAW DFT code. Each is under its method's name: the screened hybrid HSE06; DD-r²SCAN, which is r²SCAN with a share of 1/ε∞ = 0.086 of unscreened exact exchange; the middle-range hybrid HISS; or plain r²SCAN, whose gap is too narrow. The cell has 216 sites, on r²SCAN's lattice, with one mean-value k-point and smooth cutoffs centred on 300 eV (HSE06 and HISS) and 360 eV (DD-r²SCAN and r²SCAN). The defect's runs and the band edges take large frozen cores for As. Each charge's start came from a search of many sites, shapes and spins in r²SCAN and HSE06, on an earlier build. HSE06 relaxed those starts. To find two states that a downhill path joins, one charge's structure is then given the other charge and relaxed. Each method relaxed both states at those spins, and followed each along the line through the minima, with closed shells kept unpolarised. Lower electronic states were searched for at both minima's structures, and not at the other points. The points take a looser SCF tolerance than the default, which moved a test's energy by under 0.2 meV. Where the carrier leaves its orbital on the defect, the difference of the two curves is extended as a straight line. Levels have Kumagai and Oba's correction (Phys. Rev. B 89, 195205), and count from that method's own band edges. The ions beyond the cell are added, as a second vibration that a point charge displaces, to the relaxation energies, Huang–Rhys factors, light, barriers and cross-sections. Cross-sections follow Alkauskas, Yan and Van de Walle (Phys. Rev. B 90, 075202), on each method's anharmonic curves. All take HSE06's electron–phonon coupling with the bands within 26 meV of the edge, uncorrected for the cell's charge, and a point charge's Sommerfeld factor at HSE06's harmonic mean mass. That analysis is by our own code. There is no spin–orbit coupling, dispersion term, vibrational entropy or narrowing of the gap by vibrations.", "lab_check": {"result": "This kind missed most of the marks that were set before it was compared with measurements. Only its levels passed. The figures are HSE06's, mostly for Si, Ge and GaN, and no gate oxide or silicon nitride was checked.", "levels": "Passed in HSE06 and DD-r²SCAN, and missed in the other two. 55 of 57 were found, and missed by 0.13 eV on average (10% of the gap), and by up to 0.67. DD-r²SCAN's missed by 0.13, HISS's by 0.18 and r²SCAN's by 0.28. Differences within a host missed by 0.14 eV, which is 90% of their mean size, though those over 0.2 eV had the right sign in 93% of pairs. The only three in oxides (Ga₂O₃ and ZnO) were all about 0.4 eV too shallow (34 to 71% of their depth). HSE06's gaps of GaN and AlN are 8% too narrow, and the other hybrids' 5 to 16% too wide. Oxides' gaps may be further off.", "relaxation_energies": "Missed. 20 were too large by 0.17 eV on average (53% of the measured mean), as an offset and not a factor, and the other hybrids' were larger still. In GaN about 0.07 eV of that comes from how the measured ones are defined. Changes within a host were good to 28%, and those over 0.1 eV had the right sign in 96% of pairs. Ten phonon energies were 37% too low, largely as they leave out the ions beyond the cell.", "light": "Missed. All 16 energies were too low, by 0.45 eV on average (17%; DD-r²SCAN's missed by 12% and HISS's by 11%) and by up to 1.3 in ZnO, though changes over 0.2 eV within a host all had the right sign. Ten widths in GaN were within 11% on average, but their order was unreliable.", "cross_sections": "Missed badly. 30 of 44 got a value. The 16 that release under three times their relaxation energy were off by a median factor of 10, and by up to 10⁵. The other 14 were off by a median factor of about 6,000, and by up to 10¹⁰ or more, nearly all too low, as were all 7 at attractive centres.", "barriers": "Missed. The cross-sections' own had a value for only 11, which missed by 0.02 eV on average, or as much as their size. Of the 16 classical barriers on the curves, 8 were under 0.1 eV, and the rest were 0.12 to 2.3 eV. So a high barrier or a small cross-section here doesn't show that the real capture is slow."}, "known_error": "A random sample, of 69 levels of 25 defects, was repeated in HSE06 in a cell about twice as large, at one k-point. In gaps over 2 eV the levels moved by 0.3% of the gap on average, the relaxation energies by 1.5% of their mean and the barriers by 5% of theirs. In narrower gaps those were 1.3%, 7% and 27%, the last mostly in a few cases. Cross-sections typically moved under twofold, but at worst by over 10⁵ (in Ge). By the later, fuller set of those repeats, about one in nine distances between the minima, and one in seven Huang–Rhys factors, moved by 10% or more. Searching 26 crossings in all coordinates changed their barriers by about 20% of their mean, and lowered 5 by over 0.1 eV. In a small cell, VASP's HSE06 repeated 172 sums of the two relaxation energies to 0.3% of their mean in the wider gaps, and to 0.5% in the narrower. In one more it ended in another electronic state, and was 55% higher. A barrier that rests on an extended curve is rough. Searching 61 defects again, with three times the random moves, found a lower state at 7 of their 183 stable charges (4%).", "definitions": "Q is the mass-weighted distance along the straight line from the higher charge's minimum (x = 0) to the lower's (x = 1). A charge's relaxation energy is its energy at the other's structure above its own minimum. Its phonon energy is from the cell's curvature along Q about that minimum, and its Huang–Rhys factor counts the phonons in its relaxation. A barrier on the curves is the least classical energy at which the two states meet, with the carrier at its band's edge. Tunnelling or a crossing off the line can make a real activation energy far lower, and a repulsive centre's field adds to it. Marcus's is (released − λ)²/4λ, for the mean relaxation energy λ, where the two are within twofold. A capture is inverted if it releases more than the final charge's relaxation energy. Light's energies are vertical ones, between the level and that band's edge. They're given where they lie in the gap and both charges keep the carrier on the defect, and don't show that it glows. A width is at half height, for a Gaussian. It takes one vibration along the line for all those in the cell, and so is narrower than they would give wherever soft and stiff ones both take part. A cross-section is for direct capture by many phonons alone, into one final structure, and is the coefficient over √(3kT/m), with the density-of-states mass. It leaves out capture through excited or hydrogen-like states, other vibrations, Auger capture and light, so a real one can be far larger. The carrier is taken to be in its band, though many oxides trap holes by themselves. A host's atom between the sites, with an empty site beside it, has sometimes just swung aside by about 1 Å, with its bonds whole. A small v is a vacancy.", "notes_with_values_in_HSE06_unless_they_name_another_method": ["Some of these results are doubtful; see the notes after them."], "band_gap_eV": {"HSE06": 1.35, "DD-r²SCAN": 1.35, "HISS": 1.72, "r²SCAN": 0.96}, "level_above_valence_band_eV": {"HSE06": 0.73, "DD-r²SCAN": 0.72, "HISS": 0.94, "r²SCAN": 0.5}, "distance_between_the_minima_u½Å": {"HSE06": 2.85, "DD-r²SCAN": 2.41, "HISS": 2.67, "r²SCAN": 2.35}, "longest_move_of_an_atom_Å": {"HSE06": 0.13, "DD-r²SCAN": 0.12, "HISS": 0.13, "r²SCAN": 0.11}, "part_of_each_relaxation_energy_from_ions_beyond_the_cell_eV": 0.01, "states": [{"charge": 1, "net_spin_μB": 1, "structure_in_HSE06": "One As lies on a 4-fold site of Ga, with 4 As at 2.49 to 2.65 Å. One B lies on a 4-fold site of Ga, with 4 As at 2.13 to 2.15 Å. Those two atoms are 4.03 Å apart.", "relaxation_energy_eV": {"HSE06": 0.16, "DD-r²SCAN": 0.14, "HISS": 0.17, "r²SCAN": 0.13}, "phonon_energy_meV": {"HSE06": 12, "DD-r²SCAN": 13, "HISS": 13, "r²SCAN": 13}, "Huang_Rhys_factor": {"HSE06": 13.0, "DD-r²SCAN": 9.9, "HISS": 12.0, "r²SCAN": 9.2}}, {"charge": 0, "net_spin_μB": 0, "structure_in_HSE06": "One As lies on a 4-fold site of Ga, with 4 As at 2.51 to 2.67 Å. One B lies on a 4-fold site of Ga, with 4 As at 2.09 to 2.16 Å. Those two atoms are 4.14 Å apart.", "relaxation_energy_eV": {"HSE06": 0.14, "DD-r²SCAN": 0.13, "HISS": 0.15, "r²SCAN": 0.12}, "phonon_energy_meV": {"HSE06": 12, "DD-r²SCAN": 13, "HISS": 13, "r²SCAN": 13}, "Huang_Rhys_factor": {"HSE06": 11.0, "DD-r²SCAN": 9.2, "HISS": 11.0, "r²SCAN": 8.5}}], "electron_capture": {"reaction": "As_Ga–B_Ga(+1) + e⁻ → As_Ga–B_Ga(0)", "centre": "attractive", "energy_released_eV": {"HSE06": 0.62, "DD-r²SCAN": 0.62, "HISS": 0.78, "r²SCAN": 0.46}, "barrier_on_the_curves_eV": {"HSE06": 0.73, "DD-r²SCAN": 0.68, "HISS": 1.18, "r²SCAN": 0.32}, "Marcus's_barrier_eV": {"HSE06": 0.37, "DD-r²SCAN": 0.44, "HISS": 0.6, "r²SCAN": 0.23}, "emitted_light_eV": {"HSE06": 0.48, "DD-r²SCAN": 0.49, "HISS": 0.62, "r²SCAN": 0.34}, "its_width_at_0_K_eV": {"HSE06": 0.1, "DD-r²SCAN": 0.1, "HISS": 0.11, "r²SCAN": 0.1}, "absorbed_light_that_frees_the_carrier_eV": {"HSE06": 0.78, "DD-r²SCAN": 0.76, "HISS": 0.94, "r²SCAN": 0.59}, "doubts_on_the_cross_section": "In HSE06 the capture releases over three times its relaxation energy, where one vibration gives far too little, and other routes usually take over. An attractive centre often captures much faster through its hydrogen-like states.", "direct_multiphonon_cross_section_at_300_K_cm²": {"HSE06": 6.4e-21, "DD-r²SCAN": 5.8e-21, "HISS": 1.6e-24, "r²SCAN": 1.7e-17}, "its_range_among_the_hybrids_in_decades": 3.6, "in_HSE06": {"coupling_eV_per_u½Å": 0.024, "coupling_taken_at": "As_Ga–B_Ga(0)", "Sommerfeld_factor_at_300_K": 3.2, "coefficient_at_300_K_cm³_per_s": 3.1e-13, "cross_section_cm²": {"150 K": 3.2e-23, "450 K": 2e-19}, "its_activation_energy_near_300_K_eV": 0.22}}, "hole_capture": {"reaction": "As_Ga–B_Ga(0) + h⁺ → As_Ga–B_Ga(+1)", "centre": "neutral", "energy_released_eV": {"HSE06": 0.73, "DD-r²SCAN": 0.72, "HISS": 0.94, "r²SCAN": 0.5}, "barrier_rests_on_an_extended_curve_in": "r²SCAN", "barrier_on_the_curves_eV": {"HSE06": 0.46, "DD-r²SCAN": 0.6, "HISS": 0.88, "r²SCAN": 0.25}, "Marcus's_barrier_eV": {"HSE06": 0.55, "DD-r²SCAN": 0.64, "HISS": 0.96, "r²SCAN": 0.29}, "emitted_light_eV": {"HSE06": 0.57, "DD-r²SCAN": 0.58, "HISS": 0.77, "r²SCAN": 0.37}, "its_width_at_0_K_eV": {"HSE06": 0.12, "DD-r²SCAN": 0.11, "HISS": 0.12, "r²SCAN": 0.11}, "absorbed_light_that_frees_the_carrier_eV": {"HSE06": 0.87, "DD-r²SCAN": 0.85, "HISS": 1.09, "r²SCAN": 0.62}, "doubts_on_the_cross_section": "In HSE06 the capture releases over three times its relaxation energy, where one vibration gives far too little, and other routes usually take over.", "direct_multiphonon_cross_section_at_300_K_cm²": {"HSE06": 6.9e-23, "DD-r²SCAN": 2.6e-24, "HISS": "under 1e-24", "r²SCAN": 2.8e-20}, "in_HSE06": {"coupling_eV_per_u½Å": 0.0006, "coupling_taken_at": "As_Ga–B_Ga(+1)", "Sommerfeld_factor_at_300_K": 1.0, "coefficient_at_300_K_cm³_per_s": 1.1e-15, "cross_section_cm²": {"150 K": "under 1e-24", "450 K": 2.9e-21}, "its_activation_energy_near_300_K_eV": 0.26}}, "agreement_between_methods": {"the_level_lies": {"in the gap's upper half": "HSE06, DD-r²SCAN, HISS and r²SCAN"}, "the_lower_barrier_on_the_curves_is": {"the hole's": "HSE06, DD-r²SCAN, HISS and r²SCAN"}, "the_electron's_capture_is": {"inverted": "HSE06, DD-r²SCAN, HISS and r²SCAN"}, "the_hole's_capture_is": {"inverted": "HSE06, DD-r²SCAN, HISS and r²SCAN"}, "range_of_λ_among_the_hybrids_as_percent_of_its_mean": 16}, "atoms_in_HSE06": {"orbital_that_takes_the_carrier": "By Löwdin's projections at x = 0.5 and one k-point, which can make like atoms differ, it has 23% on As2 (mostly p), 19% on As8 (mostly p), 14% on As1 (mostly s), 6% on As7 (mostly p) and 5% on As6 (mostly p), and 9% on the half of the atoms that is furthest from the defect.", "bonds_and_near_distances_that_change_most_Å_from_+1_to_0": ["Ga4–As8 2.461 → 2.402", "As8–As1 2.568 → 2.614", "As2–B1 2.133 → 2.090", "Ga3–As8 2.472 → 2.439", "As3–Ga1 2.487 → 2.459", "Ga2–As8 2.475 → 2.447"], "columns": "atom | place at x = 0, in Å from the defect's middle | move to x = 1, in Å | moments at x = 0 and 1, in μB | Bader charges likewise", "nearest_atoms": ["As1 | -1.42 -0.03 1.43 | 0.00 -0.08 0.03 | 0.09 0.00 | 0.14 0.24", "B1 | 1.42 0.03 -1.43 | 0.06 -0.02 -0.06 | 0.02 0.00 | 0.25 0.25", "As2 | 0.22 -1.27 -0.24 | 0.04 0.07 -0.06 | 0.24 0.00 | -0.45 -0.55", "As3 | 2.65 -1.24 -2.65 | 0.05 0.00 -0.05 | 0.03 0.00 | -0.63 -0.63", "As4 | 2.64 1.26 -0.15 | 0.01 -0.01 -0.02 | 0.00 0.00 | -0.64 -0.64", "As5 | 0.14 1.26 -2.64 | 0.02 -0.01 -0.01 | 0.00 0.00 | -0.64 -0.64", "As6 | -2.89 1.45 0.06 | 0.02 -0.03 0.03 | 0.06 0.00 | -0.58 -0.63", "As7 | -0.06 1.46 2.88 | -0.01 0.00 -0.01 | 0.07 0.00 | -0.58 -0.63", "As8 | -2.96 -1.40 2.95 | -0.10 0.01 0.09 | 0.18 0.00 | -0.60 -0.71", "Ga1 | 4.16 0.03 -4.17 | 0.03 -0.01 -0.03 | 0.02 0.00 | 0.80 0.79", "Ga2 | -1.46 -2.82 4.31 | -0.06 0.02 -0.01 | 0.01 0.00 | 0.81 0.81", "Ga3 | -4.32 -2.82 1.45 | 0.00 0.01 0.05 | 0.01 0.00 | 0.81 0.81", "Ga4 | -4.36 0.06 4.36 | -0.06 -0.02 0.06 | 0.02 0.00 | 0.81 0.81"]}, "curves_in_HSE06": {"columns": "x | Q in u½Å | the cell's energy in eV above its own minimum, of As_Ga–B_Ga(+1) | of As_Ga–B_Ga(0). Brackets mark a point that the curve leaves out, as one charge's electrons are changing their state there or before it, and a dash one that wasn't obtained.", "points": ["-4.45 | -12.69 | 2.600 | (3.263)", "-3.28 | -9.37 | 1.409 | 2.026", "-2.13 | -6.09 | 0.594 | 1.107", "-1.00 | -2.84 | 0.132 | 0.471", "0.00 | 0.00 | 0.000 | 0.127", "0.25 | 0.71 | 0.009 | 0.073", "0.50 | 1.43 | 0.036 | 0.033", "0.75 | 2.14 | 0.081 | 0.008", "1.00 | 2.85 | 0.146 | 0.000", "2.02 | 5.77 | 0.621 | 0.155", "2.99 | 8.52 | 1.385 | 0.621", "3.92 | 11.20 | (2.285) | 1.411", "4.90 | 13.99 | – | 2.604"]}, "host_crystal": {"primitive_cell_Å": ["2.8340 -2.8341 0.0000", "-2.8340 0.0000 -2.8340", "2.8340 2.8341 0.0000"], "supercell_matrix": [[3, 6, 3], [3, 0, 3], [3, 0, -3]], "nearest_image_Å": 17, "means_over_directions_in_r²SCAN": {"optical_permittivity": 11.67, "static_permittivity": 13.6, "mean_longitudinal_optical_phonon_meV": 36}, "masses_of_one_band_and_valley_in_HSE06": {"electron": {"density_of_states": 0.061, "harmonic_mean": 0.061}, "hole": {"density_of_states": 0.58, "harmonic_mean": 0.13}}}, "notes_on_the_results": {"notes_with_values_in_HSE06_unless_they_name_another_method": ["In this host bonds that should be equal can come out slightly unequal. "]}, "run_times": ["HSE06 relaxation and search for lower electronic states in our DFT code, 3 runs (216 atoms): 27 to 36 s each on one H100.", "HSE06 in our DFT code: both charges' relaxations, the points of both curves, and the searches for lower electronic states (216 atoms): 247 s on one H100.", "HSE06 relaxation of the perfect supercell, and band edges in the primitive cell, in our DFT code (216 atoms): 13 s on one H200.", "HSE06 electron–phonon couplings with the band edges in our DFT code (216 atoms): 191 s on one H100.", "DD-r²SCAN in our DFT code: both charges' relaxations, the points of both curves, and the searches for lower electronic states (216 atoms): 339 s on one H100.", "DD-r²SCAN relaxation of the perfect supercell, and band edges in the primitive cell, in our DFT code (216 atoms): 17 s on one H100.", "HISS in our DFT code: both charges' relaxations, the points of both curves, and the searches for lower electronic states (216 atoms): 299 s on one H100.", "HISS relaxation of the perfect supercell, and band edges in the primitive cell, in our DFT code (216 atoms): 24 s on one H100.", "r²SCAN in our DFT code: both charges' relaxations, the points of both curves, and the searches for lower electronic states (216 atoms): 1,954 s on 32 vCPUs (AMD EPYC 9755).", "r²SCAN relaxation of the perfect supercell, and band edges in the primitive cell, in our DFT code (216 atoms): 34 s on 32 vCPUs (AMD EPYC)."]}